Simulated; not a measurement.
{"formula": "YMgInCl6", "space_group": "P-31c", "property": "band gap", "method": {"name": "HSE06, without phonons or spin–orbit coupling, but for the values that name the coupling", "program": "dft"}, "values": {"band_gap_eV": 4.48, "gap_type": "direct", "valence_top_at": "Γ", "conduction_bottom_at": "Γ", "least_direct_gap_eV": 4.48, "band_gap_with_spin_orbit_eV": 4.45}, "structure": {"cell": {"a": 6.715, "c": 13.362}, "sites": [["Y", "2c", "1/3", "2/3", 0.25], ["Mg", "2d", "2/3", "1/3", 0.25], ["In", "2b", 0, 0, 0], ["Cl", "12i", 0.0146, 0.3818, 0.64]], "relaxed_in": "r²SCAN+rVV10", "starting_structure": "a calculated one from the Alexandria database"}, "ground_state": {"method": "r²SCAN+rVV10", "program": "dft", "energy_above_hull_meV_per_atom": 34, "band_gap_eV": 3.81, "magnetic_order": "none"}, "notes_on_the_results": {"notes": ["The gap with spin–orbit coupling is HSE06's, less the 0.03 eV that the coupling takes from the gap in r²SCAN on this structure."], "on_the_method": {"known_error": "In our tests on ten ionic halides to which it gave 4 to 6 eV, HSE06 was 1.1 to 2.6 eV narrower than the measured band gap."}}, "run_times": {"this_property": ["HSE06 single point with band energies (18 atoms, 12 k-points, bands at 4 k-points): 28 s on 16 vCPUs (Intel Xeon).", "r²SCAN single point, 2 runs (18 atoms): 15 s (32 k-points) and 17 s (75 k-points) on 4 vCPUs (Intel Xeon).", "r²SCAN single point with band energies (18 atoms, 32 k-points, bands at 29 k-points): 10 s on 16 vCPUs (Intel Xeon).", "r²SCAN single point with band energies (18 atoms, 32 k-points, bands at 16 k-points): 22 s on 4 vCPUs (Intel Xeon).", "r²SCAN+SOC single point with band energies (18 atoms, 32 k-points, with a search for the band edges over many further k-points): 21 s on 16 vCPUs (Intel Xeon).", "Together these used 19 vCPU-minutes.", "Of these, the runs added for a study of the band edges with spin–orbit coupling (methods run: r²SCAN, r²SCAN+SOC) used 12 vCPU-minutes.", "A calculation may also rest on runs that weren't added for it."]}}